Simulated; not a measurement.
{"material": "amorphous SiO₂/largely crystalline HfO₂ with an oxide layer of 50% Tb and 50% Ti", "family": "dipole layers between amorphous silica and largely crystalline hafnia", "design": {"dopant": "Tb", "codopant": "Ti", "share": 50}, "added_cations_1e14_per_cm2": {"Tb": 3.63, "Ti": 3.63}, "method": "Learned potentials made this structure. NEP89 quenched the two films, and PET-MAD relaxed them, and then, with every mass set to 25 u, melted the middle of the stack at 5000 K, held it at 3200 K for 4.5 ps, cooled it to 1400 K in 9 ps and then to 100 K, and relaxed it. r²SCAN in our DFT code at 500 eV (PAW, Γ point, dipole correction) then relaxed it for up to 12 steps, towards 0.12 eV/Å. Atoms tagged 0 stayed where the potentials put them, and those tagged 2 moved as one body. The undoped stacks' and crystalline oxides' values were calculated beforehand in our DFT code, with the same PAW files. A threshold shift is the vacuum step of a blank, which is the same stack with a layer of HfO₂, less this stack's. The learned potential is poor for open 4f shells, so it melted Y in place of Tb, and only the DFT relaxation tells the two apart. There Tb is trivalent, with its 4f electrons held in the core, so their levels are left out of the gap.", "check_against_measurements": "This method missed its check: for six elements, differences between mean shifts were 0.32 V off, where 0.25 was allowed and predicting no change gives 0.44. That supports a large change's direction, and not its size. The other quantities are unchecked. No measured shift was compared for Tb. Measured with Ti alone, in other stacks: about +0.25 V for 1 nm of its oxide (Maeng et al., Applied Physics Letters 96, 082905, 2010).", "limits": "There is no silicon channel, gate metal or fixed charge, and the layer was put at the interface by hand. The potentials have no explicit long-range electrostatics. PET-MAD's energies favour large dipoles more than r²SCAN's do, so it probably exaggerates differences between layers. The slab's free faces can set its gap. The melt's height is fixed by an assumed volume for each oxide, which the added thickness mostly repeats.", "note": "This is one small glass. Its step scatters from glass to glass by 0.6 to 1.2 V, depending on the layer, so only the mean of many is a prediction. A state's shares are as our DFT code divides it among the atoms, and another division would give other shares.", "caution": "Some of these results are doubtful; see the notes after them.", "zero_of_the_shifts": "The blank only adds HfO₂ to HfO₂, which should shift nothing, yet its vacuum step lies 0.26 ± 0.05 V from that of the stack with no layer, for an unknown cause. So the zero of these shifts is unsure by about that much, and those from the blank were mostly more negative than the measured ones. This layer's mean shift is negative from the blank and positive from the stack with no layer, so the calculation doesn't show which way it moves a threshold.", "threshold_shift_of_all_cells_V": {"mean": -0.234, "standard_error": 0.068, "cells": 128, "mean_from_the_stack_with_no_layer": 0.031}, "r2SCAN": {"vacuum_step_hafnia_less_silica_eV": 0.19, "slab_gap_eV": 2.576, "highest_filled_state_shares": {"O": 0.95, "Si": 0.0, "Hf": 0.05, "Tb": 0.0, "Ti": 0.0}, "lowest_empty_state_shares": {"O": 0.24, "Si": 0.01, "Hf": 0.01, "Tb": 0.01, "Ti": 0.73}, "threshold_shift_V": -1.734, "largest_force_left_eV_per_angstrom": 0.096, "dopants": {"Tb": {"effective_coordination_number": 5.73, "oxygen_bond_angstrom": 2.309, "share_of_its_oxygens_on_Si": 0.47, "share_of_its_oxygens_on_Hf": 0.53}, "Ti": {"effective_coordination_number": 4.62, "oxygen_bond_angstrom": 1.902, "share_of_its_oxygens_on_Si": 0.28, "share_of_its_oxygens_on_Hf": 0.61}}, "Si_O_Si_bridges": 41, "oxygens_on_one_Si": 14, "O_O_bonds": 0}, "structure_from_the_learned_potentials": {"cell_angstrom": [10.5, 10.5, 29.0], "elements": "O Si Si Si O O O Si O O O O O O O Si O O Si Si O O Si O O Si O O Si O Si O Si O Si O O O Si O O O O O Si Si O O O Si O O O O Si O O Si O O O O O Si O Si O Si Si Si O O O O O Hf O Hf O O Hf Hf Hf Hf Hf O O O Hf O O O O Hf O Hf O O O O O O O O O O O O O Hf O Hf Hf O Hf Hf O O O O Hf Hf O O O Hf O O Hf O Hf Hf Hf O O O Hf O O O O Hf O O O Tb Tb O O Tb Ti O Ti O O O O O Tb O O Ti O Ti O O", "tags": "1110101001101010110001001000111010000111111011110110101010000101001110101111211111112121212222212212122212221221222111112111222111222211221221211111111111111111111111", "positions_angstrom": [[0.385, 6.364, 13.495], [5.879, 9.622, 10.102], [10.006, 5.926, 12.147], [6.634, 8.382, 7.386], [5.182, 2.115, 13.043], [3.826, 2.789, 8.701], [6.992, 9.155, 11.276], [9.465, 2.589, 8.154], [0.504, 2.255, 7.69], [8.445, 6.032, 12.373], [1.671, 8.449, 9.733], [0.215, 10.23, 7.648], [4.457, 8.865, 9.876], [9.564, 5.928, 5.967], [5.61, 0.667, 10.592], [0.152, 10.073, 6.012], [0.56, 2.078, 11.92], [6.078, 3.277, 10.847], [8.408, 1.641, 5.718], [4.251, 2.934, 7.162], [5.741, 6.997, 7.388], [3.115, 9.428, 11.926], [5.97, 5.375, 7.309], [7.142, 5.053, 6.246], [5.849, 6.05, 11.165], [5.689, 0.572, 5.98], [8.088, 7.968, 6.843], [10.138, 7.206, 8.277], [0.309, 0.564, 11.375], [10.296, 4.376, 11.86], [5.698, 4.71, 10.195], [8.391, 1.663, 7.352], [3.172, 3.435, 10.008], [6.766, 9.087, 8.829], [2.854, 0.858, 6.025], [1.548, 0.157, 5.353], [4.211, 0.313, 5.31], [1.087, 0.66, 9.899], [0.158, 7.777, 9.692], [8.738, 4.846, 17.158], [4.061, 4.789, 10.073], [0.988, 6.458, 16.306], [1.589, 3.693, 10.026], [4.683, 4.481, 6.862], [8.645, 9.42, 11.267], [3.043, 8.466, 10.634], [4.849, 7.585, 13.015], [9.602, 2.716, 9.789], [3.076, 2.492, 6.1], [9.475, 3.507, 16.652], [0.142, 6.673, 10.855], [6.43, 4.784, 8.745], [9.454, 8.801, 10.031], [9.149, 4.119, 7.758], [4.428, 6.384, 12.005], [2.651, 0.53, 7.635], [3.18, 6.931, 11.147], [9.586, 7.378, 6.744], [9.504, 0.503, 5.319], [8.792, 3.213, 5.319], [6.974, 1.133, 5.129], [3.592, 2.383, 11.156], [6.045, 9.573, 6.474], [5.174, 2.028, 11.429], [5.433, 1.809, 7.016], [8.686, 4.574, 6.264], [9.164, 0.442, 11.226], [8.36, 0.744, 15.651], [0.239, 3.259, 10.835], [1.196, 0.878, 8.269], [3.275, 5.758, 18.03], [10.424, 8.464, 5.847], [8.255, 10.242, 19.518], [5.118, 2.658, 20.265], [8.362, 2.654, 20.158], [1.506, 6.83, 18.253], [10.17, 1.29, 22.056], [4.519, 4.25, 17.175], [7.197, 7.603, 18.058], [10.167, 7.96, 18.165], [6.632, 8.567, 16.281], [1.558, 1.726, 18.31], [9.98, 9.287, 19.73], [6.732, 9.053, 19.654], [6.67, 5.069, 23.444], [3.145, 0.376, 18.627], [4.921, 9.021, 23.809], [5.016, 3.077, 15.37], [4.921, 7.653, 22.339], [9.75, 0.225, 14.941], [3.166, 3.819, 21.859], [6.67, 6.537, 22.05], [10.173, 3.818, 21.862], [10.169, 5.068, 23.447], [3.168, 1.29, 22.053], [10.033, 3.773, 19.824], [4.917, 3.772, 23.809], [1.422, 9.018, 23.81], [5.3, 9.049, 17.877], [10.169, 6.538, 22.054], [5.21, 10.434, 20.004], [1.422, 3.771, 23.821], [1.419, 0.961, 23.871], [8.42, 0.964, 23.87], [2.998, 8.243, 17.99], [8.416, 6.216, 23.868], [6.677, 3.817, 21.861], [4.921, 0.962, 23.863], [5.64, 5.346, 18.657], [4.92, 2.403, 22.338], [6.677, 9.066, 21.856], [4.917, 1.472, 18.671], [1.419, 7.653, 22.336], [1.419, 6.214, 23.868], [8.42, 7.655, 22.336], [1.311, 5.156, 14.917], [7.819, 10.136, 16.685], [10.434, 2.987, 17.891], [3.285, 4.86, 15.446], [3.407, 2.851, 17.988], [10.17, 10.315, 23.442], [3.414, 9.209, 19.795], [4.866, 7.779, 20.104], [8.445, 7.772, 20.237], [3.172, 6.538, 22.054], [6.672, 10.318, 23.44], [10.172, 9.067, 21.855], [0.619, 0.173, 19.024], [8.787, 6.445, 18.511], [0.24, 5.539, 19.111], [1.419, 2.406, 22.345], [8.422, 2.407, 22.343], [3.169, 10.314, 23.44], [8.425, 3.772, 23.82], [8.563, 2.237, 16.266], [2.272, 8.712, 14.686], [3.169, 5.067, 23.445], [6.674, 1.289, 22.051], [5.219, 9.364, 14.902], [4.922, 6.215, 23.871], [8.423, 9.021, 23.812], [6.693, 3.874, 19.722], [3.169, 9.066, 21.854], [8.043, 7.867, 14.997], [1.713, 1.007, 16.378], [7.143, 7.485, 13.074], [10.298, 8.614, 14.344], [4.134, 5.041, 12.827], [2.158, 3.311, 13.848], [1.215, 1.355, 14.295], [3.663, 9.19, 13.675], [1.555, 8.061, 20.12], [4.802, 7.012, 18.098], [8.307, 5.135, 19.895], [5.015, 0.876, 16.623], [0.009, 3.741, 15.398], [1.208, 2.653, 20.145], [0.747, 10.201, 12.662], [3.323, 9.927, 16.526], [6.107, 2.984, 17.945], [7.124, 0.922, 14.574], [5.35, 1.181, 14.866], [8.982, 8.68, 12.644], [3.892, 3.708, 14.018], [5.286, 6.823, 16.405], [3.486, 0.516, 14.28]]}, "structure_after_r2SCAN": {"cell_angstrom": [10.5, 10.5, 29.0], "elements": "O Si Si Si O O O Si O O O O O O O Si O O Si Si O O Si O O Si O O Si O Si O Si O Si O O O Si O O O O O Si Si O O O Si O O O O Si O O Si O O O O O Si O Si O Si Si Si O O O O O Hf O Hf O O Hf Hf Hf Hf Hf O O O Hf O O O O Hf O Hf O O O O O O O O O O O O O Hf O Hf Hf O Hf Hf O O O O Hf Hf O O O Hf O O Hf O Hf Hf Hf O O O Hf O O O O Hf O O O Tb Tb O O Tb Ti O Ti O O O O O Tb O O Ti O Ti O O", "tags": "1110101001101010110001001000111010000111111011110110101010000101001110101111211111112121212222212212122212221221222111112111222111222211221221211111111111111111111111", "positions_angstrom": [[0.424, 6.279, 13.482], [5.885, 9.585, 10.112], [10.033, 5.884, 12.138], [6.634, 8.382, 7.386], [5.223, 2.076, 13.018], [3.826, 2.789, 8.701], [6.999, 9.117, 11.276], [9.465, 2.589, 8.154], [0.504, 2.255, 7.69], [8.471, 6.01, 12.343], [1.683, 8.423, 9.716], [0.215, 10.23, 7.648], [4.471, 8.823, 9.853], [9.564, 5.928, 5.967], [5.621, 0.63, 10.583], [0.152, 10.073, 6.012], [0.564, 2.038, 11.91], [6.091, 3.232, 10.817], [8.408, 1.641, 5.718], [4.251, 2.934, 7.162], [5.741, 6.997, 7.388], [3.134, 9.389, 11.903], [5.97, 5.375, 7.309], [7.142, 5.053, 6.246], [5.873, 6.012, 11.146], [5.689, 0.572, 5.98], [8.088, 7.968, 6.843], [10.138, 7.206, 8.277], [0.32, 0.526, 11.372], [10.304, 4.332, 11.851], [5.708, 4.673, 10.194], [8.391, 1.663, 7.352], [3.174, 3.404, 10.02], [6.766, 9.087, 8.829], [2.854, 0.858, 6.025], [1.548, 0.157, 5.353], [4.211, 0.313, 5.31], [1.088, 0.641, 9.887], [0.171, 7.754, 9.7], [8.888, 4.734, 17.012], [4.068, 4.753, 10.091], [1.095, 6.258, 16.282], [1.591, 3.652, 10.025], [4.683, 4.481, 6.862], [8.652, 9.393, 11.29], [3.058, 8.429, 10.617], [4.863, 7.541, 12.957], [9.593, 2.697, 9.783], [3.076, 2.492, 6.1], [9.581, 3.349, 16.579], [0.172, 6.636, 10.847], [6.43, 4.784, 8.745], [9.47, 8.77, 10.058], [9.149, 4.119, 7.758], [4.442, 6.331, 11.967], [2.651, 0.53, 7.635], [3.196, 6.888, 11.108], [9.586, 7.378, 6.744], [9.504, 0.503, 5.319], [8.792, 3.213, 5.319], [6.974, 1.133, 5.129], [3.606, 2.327, 11.135], [6.045, 9.573, 6.474], [5.188, 1.988, 11.414], [5.433, 1.809, 7.016], [8.686, 4.574, 6.264], [9.171, 0.414, 11.23], [8.383, 0.657, 15.568], [0.24, 3.216, 10.833], [1.196, 0.878, 8.269], [3.355, 5.568, 17.999], [10.424, 8.464, 5.847], [8.346, 10.02, 19.467], [5.174, 2.456, 20.226], [8.42, 2.454, 20.116], [1.588, 6.628, 18.249], [10.242, 1.067, 22.018], [4.592, 4.056, 17.168], [7.309, 7.46, 17.996], [10.266, 7.769, 18.105], [6.707, 8.464, 16.282], [1.629, 1.523, 18.295], [10.071, 9.067, 19.702], [6.824, 8.847, 19.644], [6.742, 4.846, 23.406], [3.226, 0.191, 18.611], [4.993, 8.798, 23.771], [5.084, 2.944, 15.36], [4.993, 7.43, 22.3], [9.79, 0.142, 14.905], [3.238, 3.596, 21.821], [6.742, 6.314, 22.012], [10.245, 3.596, 21.824], [10.241, 4.845, 23.409], [3.24, 1.067, 22.015], [10.096, 3.565, 19.791], [4.989, 3.549, 23.771], [1.494, 8.795, 23.772], [5.37, 8.885, 17.836], [10.241, 6.315, 22.016], [5.292, 10.224, 19.972], [1.494, 3.548, 23.783], [1.491, 0.738, 23.833], [8.492, 0.741, 23.832], [3.072, 8.055, 17.975], [8.488, 5.993, 23.83], [6.749, 3.594, 21.823], [4.993, 0.739, 23.825], [5.715, 5.166, 18.615], [4.992, 2.18, 22.3], [6.749, 8.843, 21.817], [5.0, 1.272, 18.647], [1.491, 7.43, 22.298], [1.491, 5.991, 23.83], [8.492, 7.432, 22.298], [1.392, 5.021, 14.856], [7.845, 10.073, 16.631], [10.467, 2.768, 17.844], [3.35, 4.724, 15.432], [3.472, 2.653, 17.952], [10.242, 10.092, 23.404], [3.488, 9.017, 19.774], [4.941, 7.584, 20.053], [8.535, 7.549, 20.192], [3.244, 6.316, 22.016], [6.744, 10.095, 23.402], [10.244, 8.844, 21.816], [0.73, -0.056, 19.022], [8.88, 6.259, 18.43], [0.314, 5.324, 19.052], [1.491, 2.182, 22.307], [8.494, 2.184, 22.305], [3.241, 10.091, 23.402], [8.497, 3.55, 23.782], [8.584, 2.168, 16.133], [2.317, 8.616, 14.644], [3.241, 4.844, 23.407], [6.746, 1.066, 22.013], [5.279, 9.203, 14.87], [4.994, 5.992, 23.833], [8.495, 8.798, 23.774], [6.759, 3.681, 19.702], [3.241, 8.843, 21.816], [8.145, 7.758, 15.011], [1.779, 0.805, 16.357], [7.159, 7.435, 13.105], [10.325, 8.518, 14.376], [4.161, 5.003, 12.81], [2.269, 3.205, 13.769], [1.273, 1.272, 14.304], [3.712, 9.098, 13.642], [1.62, 7.825, 20.088], [4.865, 6.829, 18.052], [8.38, 4.921, 19.778], [5.073, 0.722, 16.575], [0.181, 3.525, 15.358], [1.273, 2.446, 20.098], [0.776, 10.144, 12.63], [3.402, 9.732, 16.499], [6.181, 2.796, 17.925], [7.16, 0.785, 14.472], [5.387, 1.066, 14.829], [8.987, 8.647, 12.661], [3.981, 3.634, 14.004], [5.365, 6.678, 16.36], [3.576, 0.408, 14.251]]}, "notes_on_the_results": {"known_limit": "Where our DFT code holds a lanthanide's 4f shell in the core, it uses pslibrary's PAW files with an added f projector. That projector was set by agreement with VASP, so a repeat in VASP isn't wholly independent. "}, "run_times": ["melt and quench of 2 cells with the learned potential PET-MAD, 64 runs (166 atoms): 2,041 to 7,983 s each on 4 vCPUs (AMD EPYC, Intel Xeon).", "r²SCAN relaxation in our DFT code, 128 runs (166 atoms): 125 to 1,268 s each on 16 vCPUs (AMD EPYC, Intel Xeon).", "HSE06 single point in our DFT code, 4 runs (166 atoms): 578 to 921 s each on 16 vCPUs (AMD EPYC, Intel Xeon)."]}